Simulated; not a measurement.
{"material": "amorphous C₅₇Si₂₇H₁₆ at 2.452 g/cm³", "family": "covalent amorphous films", "design": {"base": "C", "second": "Si", "second_percent": 27, "third": "H", "third_percent": 16, "fourth": null, "fourth_percent": 0, "packing": 94}, "nominal_atomic_percent": {"C": 57.0, "H": 16.0, "Si": 27.0}, "method": "One cell of this glass, which learned potentials quenched from the melt and DFT then relaxed. One cell's values scatter about the glass's. Springs hindered gas molecules from forming while it was hot, and where there is Si they also hinder any O from bonding to C or H. The density is an input. So fast a quench leaves far more dangling bonds than a real film has, and the composition may really crystallise or unmix. VASP then calculated the cells in r²SCAN+rVV10 at one k-point, without spin. A cell counts as relaxed if no force is over 0.15 eV/Å. A learned potential proposes how the ions follow a strain or a field, and directions in which it slides are pinned. That can leave one cell's modulus a fifth too high. The moduli are Voigt's averages, an upper bound. Neighbours are counted within 0.4 Å of the sum of their covalent radii but not across four-membered rings, and their means are over the atoms other than hydrogen. The mean bond length averages each kind of bond's median, and leaves out bonds to hydrogen. The formation energy is from the elements' crystals and molecules, whose runs had their own cutoff and k-meshes, with no correction. The electrons' responses are plain r²SCAN's. The spectrum is of independent electrons on a finer mesh, with the empty bands raised by HSE06's shift. The index is at 633 nm, from ε∞ in a finite field, with that spectrum's dispersion. A defect's absorption can pull a cell's index below √ε∞.", "check_against_measurements": {"summary": "Against measurements on deposited films, at their measured densities, this method's mean error, and its root-mean-square error in a change, were: Young's modulus 15% high and 31% (9 cases, and 4 with no value); index 31% high and 76% (10 cases, and 7 with no value); dielectric constant κ 4% low and 23% (13 cases, and 1 with no value). Over amorphous materials of all sorts, they were 1% high and 2% for 50 bond lengths, and 1% high and 13% for 53 coordination numbers. The index did no better than predicting no change. No formation energy or thermal conductivity was compared.", "properties": {"Young's modulus": {"bar": "missed, with an error in a change of 31%, against a bar of 22% and 143% for predicting no change", "least_change_taken_as_resolved": "37%"}, "dielectric constant κ": {"bar": "missed, with an error in a change of 23%, against a bar of 15% and 40% for predicting no change", "least_change_taken_as_resolved": "27%"}, "mean bond length": {"bar": "missed, with an error in a change of 2.7% among films, against a bar of 2% and 22% for predicting no change", "least_change_taken_as_resolved": "4%"}, "mean coordination number": {"bar": "missed, with an error in a change of 13% (15% among films), against a bar of 10% and 69% for predicting no change", "least_change_taken_as_resolved": "17%"}}, "failed": {"refractive index": "an error in a change of 76%, against a bar of 3.5% and 18% for predicting no change"}}, "atoms_in_the_cell": {"C": 64, "H": 18, "Si": 30}, "density_g_per_cm3": 2.452, "youngs_modulus_gpa": 192.557, "mean_coordination": 3.574, "mean_bond_length_angstrom": 1.779, "formation_energy_ev_per_atom": 0.343, "pressure_gpa": 1.753, "bulk_modulus_gpa": 128.079, "shear_modulus_gpa": 77.058, "failures": [], "structure_from_the_learned_potential": {"cubic_cell_side_angstrom": 10.334, "positions_angstrom": {"C": [[3.498, 3.182, 9.545], [3.695, 6.692, 5.209], [4.357, 4.447, 3.013], [1.582, 8.095, 9.927], [3.114, 5.271, 0.5], [2.39, 4.298, 5.946], [1.495, 2.021, 8.778], [7.168, 7.913, 4.586], [1.633, 5.398, 5.185], [4.429, 9.182, 0.488], [6.763, 3.074, 5.82], [7.42, 1.547, 8.812], [5.329, 3.385, 5.911], [9.107, 6.418, 8.753], [2.628, 6.226, 4.267], [6.031, 7.238, 6.693], [5.629, 5.119, 2.588], [4.86, 6.787, 7.386], [3.483, 4.76, 6.656], [2.215, 0.817, 8.665], [1.662, 0.062, 1.367], [6.945, 4.758, 2.94], [4.669, 7.554, 4.71], [0.213, 4.953, 4.679], [1.763, 5.095, 0.328], [9.77, 9.752, 7.979], [4.855, 5.169, 9.141], [2.526, 8.923, 7.197], [5.628, 4.357, 8.162], [9.264, 5.206, 8.064], [3.749, 6.243, 1.497], [7.837, 9.351, 0.334], [8.244, 6.994, 4.966], [9.176, 1.428, 5.739], [9.818, 4.428, 5.881], [9.368, 0.588, 2.798], [1.896, 2.869, 5.962], [9.062, 5.296, 6.669], [8.032, 7.252, 8.388], [3.664, 0.958, 8.624], [4.752, 4.028, 6.955], [6.738, 9.856, 2.735], [4.295, 2.121, 9.145], [5.291, 6.181, 1.736], [3.842, 9.369, 7.165], [3.176, 5.526, 2.946], [8.079, 5.565, 2.419], [7.497, 8.913, 3.643], [3.95, 4.531, 9.909], [8.231, 6.389, 6.201], [1.599, 2.533, 2.924], [5.929, 7.617, 5.321], [3.887, 6.175, 6.516], [1.368, 4.381, 9.419], [0.603, 5.716, 0.965], [8.944, 3.519, 0.239], [2.14, 3.142, 9.28], [6.344, 7.084, 1.438], [4.496, 0.037, 7.913], [4.34, 8.301, 3.53], [7.361, 6.974, 7.188], [4.819, 6.657, 8.916], [0.111, 2.332, 8.255], [7.693, 6.766, 1.727]], "H": [[7.424, 3.656, 6.457], [2.342, 8.032, 6.612], [9.641, 0.836, 10.189], [6.532, 4.885, 7.849], [5.757, 7.113, 9.257], [4.47, 8.872, 6.451], [2.18, 2.774, 2.033], [1.649, 5.029, 8.565], [4.012, 1.481, 1.234], [0.918, 6.294, 1.839], [4.53, 9.713, 9.865], [1.395, 6.147, 5.961], [1.351, 0.6, 0.468], [5.197, 8.428, 2.901], [3.537, 7.873, 2.949], [4.117, 3.796, 2.148], [2.448, 2.345, 6.745], [2.312, 4.976, 2.6]], "Si": [[9.011, 1.978, 3.963], [3.515, 0.125, 1.572], [9.877, 10.062, 6.042], [8.065, 9.031, 8.805], [1.026, 8.679, 1.367], [6.444, 0.165, 7.883], [1.604, 9.921, 4.752], [1.353, 9.467, 8.495], [0.022, 6.995, 10.03], [7.053, 3.151, 3.923], [6.166, 8.89, 1.116], [7.534, 2.42, 0.369], [7.973, 0.442, 1.587], [9.932, 3.877, 9.122], [3.471, 7.581, 10.312], [6.033, 2.728, 9.048], [2.552, 2.048, 4.417], [8.937, 8.087, 1.147], [7.261, 1.25, 5.951], [0.161, 3.6, 3.352], [0.857, 0.82, 2.792], [9.509, 4.56, 1.538], [9.566, 6.381, 3.822], [5.961, 0.734, 3.991], [9.25, 1.082, 8.776], [4.575, 3.067, 4.264], [9.313, 9.285, 3.785], [1.208, 7.759, 3.591], [3.845, 10.114, 3.871], [0.027, 2.744, 6.443]]}}, "structure_relaxed_by_dft": {"cubic_cell_side_angstrom": 10.334, "positions_angstrom": {"C": [[3.523, 3.184, 9.544], [3.668, 6.749, 5.209], [4.304, 4.447, 3.037], [1.586, 8.081, 9.909], [3.109, 5.274, 0.496], [2.327, 4.409, 6.046], [1.526, 2.0, 8.813], [7.175, 7.881, 4.568], [1.568, 5.471, 5.234], [4.438, 9.186, 0.485], [6.709, 3.052, 5.84], [7.439, 1.525, 8.835], [5.271, 3.41, 5.928], [9.141, 6.385, 8.74], [2.57, 6.271, 4.282], [6.022, 7.273, 6.683], [5.595, 5.089, 2.602], [4.848, 6.846, 7.386], [3.448, 4.851, 6.706], [2.244, 0.792, 8.691], [1.693, 0.065, 1.339], [6.906, 4.713, 2.941], [4.664, 7.562, 4.686], [0.166, 4.936, 4.711], [1.765, 5.099, 0.294], [9.78, 9.721, 7.971], [4.865, 5.2, 9.148], [2.525, 8.961, 7.144], [5.633, 4.39, 8.155], [9.251, 5.164, 8.093], [3.734, 6.244, 1.51], [7.851, 9.314, 0.3], [8.223, 6.942, 4.947], [9.168, 1.467, 5.75], [9.826, 4.433, 5.946], [9.423, 0.559, 2.822], [1.894, 2.983, 6.015], [9.005, 5.257, 6.689], [8.053, 7.238, 8.349], [3.699, 0.949, 8.627], [4.727, 4.089, 6.96], [6.784, 9.825, 2.717], [4.316, 2.129, 9.112], [5.279, 6.155, 1.742], [3.856, 9.375, 7.139], [3.128, 5.553, 2.964], [8.044, 5.518, 2.439], [7.556, 8.874, 3.641], [3.967, 4.541, 9.908], [8.206, 6.358, 6.198], [1.615, 2.564, 2.92], [5.931, 7.606, 5.294], [3.869, 6.247, 6.521], [1.383, 4.372, 9.4], [0.598, 5.678, 0.956], [8.939, 3.474, 0.26], [2.159, 3.126, 9.297], [6.342, 7.036, 1.415], [4.534, 0.005, 7.92], [4.364, 8.287, 3.48], [7.353, 6.975, 7.18], [4.816, 6.685, 8.928], [0.135, 2.288, 8.283], [7.687, 6.704, 1.718]], "H": [[7.371, 3.666, 6.451], [2.298, 8.163, 6.444], [9.682, 0.78, 10.216], [6.54, 4.913, 7.837], [5.754, 7.149, 9.279], [4.45, 8.935, 6.349], [2.2, 2.889, 2.056], [1.651, 5.015, 8.532], [4.057, 1.492, 1.237], [0.896, 6.252, 1.827], [4.539, 9.701, 9.851], [1.3, 6.258, 5.962], [1.405, 0.606, 0.434], [5.239, 8.348, 2.863], [3.549, 7.862, 2.91], [4.031, 3.804, 2.173], [2.459, 2.432, 6.777], [2.263, 5.002, 2.607]], "Si": [[9.006, 1.96, 3.956], [3.543, 0.134, 1.546], [9.921, 10.098, 6.061], [8.066, 9.019, 8.77], [1.032, 8.694, 1.313], [6.448, 0.146, 7.889], [1.736, 10.188, 4.837], [1.388, 9.445, 8.486], [0.033, 6.956, 10.013], [6.995, 3.099, 3.928], [6.179, 8.863, 1.096], [7.545, 2.334, 0.339], [8.033, 0.393, 1.575], [9.946, 3.824, 9.154], [3.486, 7.582, 10.31], [6.051, 2.757, 9.043], [2.468, 2.068, 4.501], [8.947, 8.036, 1.126], [7.271, 1.248, 6.0], [0.173, 3.584, 3.378], [0.92, 0.84, 2.775], [9.538, 4.504, 1.538], [9.485, 6.272, 3.789], [6.004, 0.623, 4.019], [9.275, 1.039, 8.8], [4.518, 3.053, 4.293], [9.387, 9.282, 3.852], [1.004, 7.785, 3.473], [3.842, 10.047, 3.847], [0.049, 2.733, 6.493]]}}, "run_times": ["melt and quenches on learned NEPs in LAMMPS, and an anneal on PET-MAD-S 1.6, 6 runs (111 to 114 atoms): 7,466 to 10,646 s each on 4 vCPUs (AMD EPYC).", "r²SCAN+rVV10 relaxation in VASP, 6 runs (111 to 114 atoms): 311 to 861 s each on 16 vCPUs (AMD EPYC, Intel Xeon).", "r²SCAN response to a field in VASP, with no result, 2 runs: 60 to 75 s each on 16 vCPUs (AMD EPYC, Intel Xeon).", "r²SCAN+rVV10 elastic constants in VASP, 6 runs (111 to 114 atoms): 592 to 1,262 s each on 16 vCPUs (AMD EPYC, Intel Xeon).", "HSE06 levels in VASP, 4 runs (111 to 114 atoms): 69 to 834 s each on 16 vCPUs (AMD EPYC, Intel Xeon).", "r²SCAN optical spectrum in VASP, 4 runs (111 to 114 atoms): 361 to 676 s each on 16 vCPUs (AMD EPYC, Intel Xeon).", "r²SCAN response to a field in VASP, 2 runs (111 to 112 atoms): 955 to 1,531 s each on 16 vCPUs (Intel Xeon).", "a step, with no result: 8,208 s on 16 vCPUs (AMD EPYC).", "r²SCAN+rVV10 force constants in VASP, 2 runs (111 to 112 atoms): 818 to 976 s each on 16 vCPUs (AMD EPYC)."]}